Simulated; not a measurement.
{"formula": "Y2In", "space_group": "P6_3/mmc", "property": "plasma frequency and Fermi velocity", "method": {"name": "r²SCAN", "program": "The DFT code and BoltzTraP2 26.3.1", "known_error": "In our tests on 28 metals, its plasma frequencies missed the measured ones by 13% in the median and were mostly too high, most of all in the magnets Fe and FeSn, at 1.7 and 2.6 times the measured."}, "notes": ["These are the figures of the magnetic order that is given, and can change much with that order."], "caution": "Some of these results are doubtful; see the notes after them.", "structure": {"cell": {"a": 5.39, "c": 6.775}, "sites": [["Y", "2a", 0, 0, 0], ["Y", "2c", "1/3", "2/3", 0.25], ["In", "2d", "1/3", "2/3", 0.75]], "relaxed_in": "r²SCAN", "starting_structure": "a measured one from the Crystallography Open Database"}, "values": {"plasma_frequency_eV": null, "rms_fermi_velocity_1e5_m_per_s": null, "resistivity_times_mean_free_path_1e-16_ohm_m2": null, "spin_polarisation_of_current_percent": null}, "ground_state": {"method": "r²SCAN", "program": "dft", "energy_above_hull_meV_per_atom": 0, "magnetic_order": "ferromagnetic"}, "notes_on_the_results": {"notes": ["BoltzTraP2 interpolated the bands from 1596 irreducible k-points. The sums over the Fermi surface are at 300 K, without spin–orbit coupling. The plasma frequency is Drude's, unscreened. All electrons are taken to have one mean free path λ, which isn't calculated. Correlations that make electrons heavier are left out. The figures below failed a check, so they are only a guide, and aren't given as values.", "The plasma frequency is 2.33 eV in the ab plane and 2.87 along c, with a root mean square of 2.52. The root-mean-square velocity is 2.95 × 10⁵ m/s.", "The resistivity times λ is 28.9 × 10⁻¹⁶ Ω m² in the ab plane and 18.6 along c, with a harmonic mean of 24.4.", "The mean plasma frequency is 2.19 eV for the majority spin and 1.25 eV for the minority spin, which add in squares. In these sums the two spins have 0.70 and 0.09 states per eV and atom, with root-mean-square velocities of 2.72 and 4.37 × 10⁵ m/s. With one relaxation time, the current's spin polarisation is 51%, in favour of the majority spin.", "These figures fail our check of the slopes at some points, where the interpolated ones are about 7% too shallow.", "The remaining notes are on the crystal's structure and ground state.", "DFT often gives a metal weak moments that the real one lacks, so this one's may not be real."]}, "run_times": {"this_property": ["r²SCAN single point with band energies, 10 runs (6 atoms, 1,152 k-points, spin-polarised): from 17 s (bands at 320 k-points) to 63 s (bands at 798 k-points) on 16 vCPUs, summing to 6.0 min.", "BoltzTraP2, band interpolation and Boltzmann transport, 5 runs (6 atoms, 9 bands): from 3 s (48 irreducible k-points) to 23 s (1,596 irreducible k-points) on 4 vCPUs (Intel Xeon), summing to 39 s.", "Together these used 99 vCPU-minutes."]}}